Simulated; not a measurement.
{"formula": "Ca2BiGaO6", "space_group": "P2_1/c", "property": "spin–orbit splittings at the band edges", "method": {"name": "r²SCAN with spin–orbit coupling", "program": "dft", "known_error": "In our tests on 11 semiconductors with no atom heavier than tellurium, r²SCAN's split-off energies were typically 5% under the measured ones (in Carrier and Wei, arXiv:cond-mat/0403409), while its gaps are usually too narrow, and its spin splittings have had only one test against measurement (Sakano et al., arXiv:1205.3005)."}, "notes": ["The bands, and so the gap, were made self-consistent with spin–orbit coupling, with no atom moved.", "The crystal has an inversion, which with time reversal keeps every level twofold, so no band's spins are split.", "Coordinates of k are in the reciprocal axes of the conventional cell.", "The remaining notes are on the crystal's structure and ground state.", "The gap in r²SCAN is typically 20 to 30% too narrow, by our tests."], "values": {"r²SCAN_gap_without_the_coupling_eV": 1.91, "r²SCAN_gap_with_the_coupling_eV": 1.93, "valence_top_at": "zone-boundary point k = (0.5, 0.5, −0.5)", "conduction_bottom_at": "Γ", "valence_spin_splitting_meV": 0, "valence_spin_splitting_coefficient_α_eV_Å": 0, "conduction_spin_splitting_meV": 0, "conduction_spin_splitting_coefficient_α_eV_Å": 0}, "structure": {"cell": {"a": 5.487, "b": 5.65, "c": 9.539, "beta": 124.71}, "sites": [["Ca", "4e", 0.2663, 0.0554, 0.7512], ["Bi", "2a", 0, 0, 0], ["Ga", "2d", 0.5, 0, 0.5], ["O", "4e", 0.1553, 0.0369, 0.2575], ["O", "4e", 0.2585, 0.6955, 0.0529], ["O", "4e", 0.3626, 0.2083, 0.0536]], "relaxed_in": "r²SCAN", "starting_structure": "a calculated one from the Alexandria database"}, "ground_state": {"method": "r²SCAN", "program": "dft", "energy_above_hull_meV_per_atom": 8, "magnetic_order": "none"}, "notes_on_the_results": {"notes": ["Without the coupling, neither edge is a threefold level that lies clear of the other bands, so no split-off energy is given."]}, "run_times": {"this_property": ["r²SCAN+SOC single point with band energies (20 atoms, 36 k-points, with a search for the band edges over many further k-points): 25 s on 16 vCPUs (AMD EPYC)."]}}